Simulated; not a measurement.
{"formula": "DyNi(SO4)(OH)3", "space_group": "Pnma", "property": "lattice thermal conductivity", "of": {"temperature_K": 600}, "method": {"name": "the phonons' Boltzmann equation with three-phonon, four-phonon and isotope scattering but none by spins, and wave-like tunnelling between branches, on forces from r²SCAN+U", "program": "Our DFT code, phono3py 4.13 and FourPhonon 1.3, with our own scripts for the force constants", "known_error": "In our tests near 300 K, some in PBEsol, crystals that were too anharmonic for this method or had imaginary modes came out at 0.3 to 4 times the measured value."}, "notes": ["The forces are those of the antiferromagnetic state that was calculated, at 0 K. Heat that the spins carry is left out, and so is their scattering of phonons. That scattering would lower the lattice's part, above all where the spins are disordered. In our test at 300 K, MnF₂, MnO and MnTe, and NiO and Fe₂O₃ with a U, came out at 0.7 to 1.4 times their measured conductivities, but Cr₂O₃ at 3.4 times.", "Wavevectors q are in the reciprocal axes of the conventional cell.", "Our tests of these vibrations against measurement had no crystal with a partly filled 4f shell in the core.", "The remaining notes are on the crystal's structure and ground state.", "Dy is calculated as trivalent, with its 4f electrons held in the core, so their moment and levels are left out. Its PAW file is pslibrary's, regenerated with an added f projector that was set by agreement with VASP.", "In our tests on oxides of divalent Mn or Ni, the gap in r²SCAN with a U was mostly too narrow, by up to 1.8 eV.", "r²SCAN+U can choose the wrong magnetic order, or give one to a crystal that really has none."], "caution": "Some of these results are doubtful; see the notes after them.", "values": {"conductivity_W_per_m_K": null}, "structure": {"cell": {"a": 6.951, "b": 7.236, "c": 10.291}, "sites": [["Dy", "4c", 0.2395, 0.25, 0.197], ["Ni", "4a", 0, 0, 0], ["H", "4c", 0.2301, 0.25, 0.9256], ["H", "8d", 0.0231, 0.0486, 0.7623], ["S", "4c", 0.1199, 0.25, 0.5544], ["O", "4c", 0.0511, 0.25, 0.4171], ["O", "4c", 0.127, 0.25, 0.9896], ["O", "4c", 0.4595, 0.25, 0.8527], ["O", "8d", 0.0466, 0.5667, 0.8079], ["O", "8d", 0.2368, 0.0816, 0.5762]], "relaxed_in": "r²SCAN+U (U = 2.4 eV on Ni)", "starting_structure": "a measured one from the Crystallography Open Database"}, "ground_state": {"method": "r²SCAN+U", "program": "our DFT code", "energy_above_hull_meV_per_atom": 0, "magnetic_order_without_4f_moments": "antiferromagnetic"}, "notes_on_the_results": {"notes": ["The conductivity isn't settled, since the calculation gives its phonons a mean width of 11.1% of their frequencies, which is too wide for the method, whose limit is 8%. That width may be the method's error, since the crystal has stiff bonds, with phonons up to 3634 cm⁻¹, and where such bonds swing, as in a molecular ion, this method can overstate four-phonon scattering. Without four-phonon scattering, whose calculated rates are unsure once they are so high, the mean width would be 4.4%. The fitted force constants give no imaginary phonon.", "The solution itself came to 1.12 W/(m K), as a mean over directions. That and the figures below may be far off, and count as no values. In our tests, crystals that were too anharmonic mostly came out at 0.4 to 0.9 times their measured conductivities, but CuI at 4 times. The force constants were fitted to the forces in 36 randomly displaced supercells, with Born charges found by perturbation theory in our DFT code with PBEsol+U, on the crystal as relaxed in that, with a U of 6.2 eV on Ni.", "By direction, the solution came to 1.18 W/(m K) along a, 1.23 along b and 0.96 along c.", "The heat capacity is 3.31 MJ/(m³ K). In displacements as large as classical thermal motion's, the cubic forces are 21% of the harmonic ones. The strongest bonds set that figure, which says little of a loosely held atom. Over all the modes, most of which carry little heat, the phonons' widths are on average 11.1% of their frequencies, and would be 4.4% without four-phonon scattering. Four-phonon collisions make 15% of the scattering of those that carry the heat.", "Half of the heat is carried by phonons below 53 cm⁻¹, and nine tenths below 261, in a spectrum that reaches 3634 and whose widest gap runs from 1187 to 3538. Half is carried by free paths of over 7.0 nm, in modes that hold 0.24% of the heat capacity. Half is carried by phonons that are faster than 2.7 km/s, and half by those that live longer than 2.5 ps. These medians follow whichever modes still carry the heat, so more scattering can raise them.", "By frequency, in steps of 50 cm⁻¹ from zero, the shares of the heat are 44, 31, 6, 4, 4, 2, 1, 3 and 1%, with 4% above 450. By branch, counted from the lowest at each wavevector, the first 6 carry 14, 30, 4, 17, 1 and 2%, and the other 150 together 33%.", "These are the 8 modes with the largest shares of the heat on this mesh of 75 wavevectors, each with its number of equivalent wavevectors, its frequency, speed and lifetime, and their joint share: branch 4 at q = (1/5, 0, 0), ×2, 53 cm⁻¹, 5.2 km/s, 4.7 ps, 9.2%; branch 2 at q = (0, 1/5, 0), ×2, 29 cm⁻¹, 3.0 km/s, 14 ps, 8.7%; branch 1 at q = (1/5, 0, 0), ×2, 29 cm⁻¹, 2.9 km/s, 14 ps, 8.6%; branch 2 at q = (0, 0, 1/3), ×2, 33 cm⁻¹, 3.0 km/s, 6.6 ps, 5.4%; branch 4 at q = (0, 0, 1/3), ×2, 56 cm⁻¹, 3.9 km/s, 3.3 ps, 4.6%; branch 2 at q = (1/5, 0, 1/3), ×4, 43 cm⁻¹, 2.7 km/s, 4.5 ps, 4.6%; branch 2 at q = (1/5, 0, 0), ×2, 29 cm⁻¹, 3.0 km/s, 6.7 ps, 4.5%; branch 7 at q = (1/5, 0, 1/3), ×4, 76 cm⁻¹, 3.9 km/s, 1.4 ps, 2.9%. The modes nearest Γ also stand for the longer waves that the mesh misses, so their shares, and those of the lowest frequencies, depend on the mesh. The four-phonon rates are sampled at random, so the lifetime and share of a mode that is scattered mostly that way can be far off.", "It would be 12% higher without four-phonon scattering, 1% higher with one isotope of each element, and the same by relaxation times, which treat every collision as resisting the flow. Tunnelling between modes gives 54% of it, or 0.61 W/(m K), which is left out of the shares of the heat above. Our own correction for the longest sound waves, which phono3py's mesh samples poorly, gives 11% of the conductivity. In grains of 100 nm, whose walls scatter every phonon, it is 1.05 W/(m K), or 94% as much. That includes 0.61 W/(m K) of tunnelling, which was calculated again with the walls' scattering added to the modes' widths. Of the heat in those grains, tunnelling aside, half is carried below 55 cm⁻¹ and nine tenths below 314, and the lowest three branches carry 43%. With tunnelling, the conductivity within such a grain is 1.07 W/(m K) along a, 1.18 along b and 0.91 along c. Tunnelling isn't calculated again for the mean values without four-phonon scattering and with one isotope of each element, but is held at 0.61 W/(m K).", "By the fitted force constants, the lowest optical mode at Γ is 45 cm⁻¹, moving the atoms mostly along b, with 67% of its kinetic energy on Dy and 21% on O; and the lowest mode of the waves that double the cell, at q = (1/2, 0, 1/2), is 41 cm⁻¹, moving the atoms mostly along b, with 71% of its kinetic energy on Dy and 21% on O. A mode can be low because its atoms are heavy, so these shares needn't show which atom is held most loosely.", "At 600 K its phonons are strongly damped. Heat then also shifts their frequencies, which is left out, and can change the value by a third or more. The widths and the four-phonon share may be too high, and the conductivity too low, since the crystal has stiff bonds, with phonons up to 3634 cm⁻¹, and where such bonds swing, as in a molecular ion, this method can overstate four-phonon scattering. The 4f levels of Dy, which scatter phonons and hold heat in a real crystal, are left out. Hydrogen's zero-point motion is large, and its effect on the force constants is left out. In our test, r²SCAN gave LiH 1.5 times its measured conductivity, and NaH 3 times a pressed pellet's.", "A separate calculation of its harmonic spectrum, by frozen waves, found no imaginary mode at its own wavevectors.", "The remaining notes are on the crystal's structure and ground state.", "Learned potentials relaxed some other structures of this formula and put them higher, and DFT didn't calculate them, so one may still be lower."]}, "run_times": {"this_property": ["Drawing of randomly displaced supercells: 4 s on 4 vCPUs (AMD EPYC).", "Our DFT code, r²SCAN+U single point, 40 runs (spin-polarised): from 25 s (156 atoms, 2 k-points) to 3.8 min (260 atoms, 6 k-points) on 16 vCPUs, summing to 47 min.", "Our DFT code, PBEsol+U single point, 2 runs (52 atoms, spin-polarised): 44 s (24 k-points) and 83 s (90 k-points) on 16 vCPUs (AMD EPYC).", "Our DFT code, PBEsol+U relaxation (52 atoms, 24 k-points, spin-polarised, 8 steps): 3.5 min on 16 vCPUs (AMD EPYC).", "Our DFT code, PBEsol+U single point with band energies, 3 runs (52 atoms, 90 k-points, spin-polarised): from 74 s (bands at 15 k-points) to 2.1 min (bands at 57 k-points) on 16 vCPUs (AMD EPYC), summing to 4.9 min.", "Our DFT code, PBEsol+U DFPT permittivity and Born charges with their ground state (52 atoms, 24 k-points, spin-polarised): 10 min on 16 vCPUs (AMD EPYC).", "phono3py and FourPhonon, phonon Boltzmann transport with three-phonon scattering and randomly sampled four-phonon processes, after a fit of force constants to given forces (52 atoms, 75 three-phonon q-points): 8.5 min on 16 vCPUs (AMD EPYC).", "Together these used 20 vCPU-hours."]}}